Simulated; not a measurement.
{"formula": "BaAg2GaF8", "space_group": "P-1", "property": "orbital make-up of the electronic states", "method": {"name": "r²SCAN, with Löwdin's projections of the states", "program": "our DFT code", "known_error": "In our tests on 61 crystals, our DFT code and VASP agreed within 0.05 eV on a centre and 1 point on a share nine times in ten, but another choice of orbitals often changes a share by 10 to 60% of itself, and typically moves a centre by 0.1 eV, or by 0.3 for an early metal's d and 0.7 for a metal's p."}, "notes": ["Our DFT code projects the states on free atoms' orbitals, made orthogonal by Löwdin's method, and our own script averages over energy, so counts and shares are approximate.", "A shell's centre is the mean energy of the middle 80% of its filled states, over all its element's atoms, and its marks are the means around their 10% and 90% points. Its count includes its share of the bonds, so a formally empty shell has one too.", "What a shell has below the lowest energy that is counted, as in the 2s bands of N, O and F, is left out, so its count can be short.", "Energies are from the valence-band top, and states are counted down to −12 eV, or −17 for Ba 5p and Ga 4s. A shell may have gaps between its marks, so its centre is a mean and needn't be a level. Weight in a distant band can pull a mark far out, and the centre too.", "The shares of the highest filled and the lowest empty state are means over any states that are degenerate with them. Those within 0.3 eV can differ, since a flatter band nearby can outweigh that state.", "The rest of the states lies in shells that aren't named, such as most elements' outer s, or in no orbital, as between the atoms. Most metals' empty p shells aren't projected on, so their neighbours' counts and shares take in part of that weight.", "The empty d shell of Ba is projected on for the shares, and not for the counts.", "The d shell of Ba is wide enough to take in part of the neighbours' states, so its weight in the filled states can be too high.", "These states are calculated without spin–orbit coupling, which would split Ba 5p.", "The remaining notes are on the crystal's structure and ground state.", "r²SCAN can choose the wrong magnetic order, or give one to a crystal that really has none."], "caution": "The crystal's structure or ground state is in some doubt; see the notes after the results.", "values": {"filled_shells": {"Ag 4d": {"electrons_per_atom": 9.6, "centre_eV": -1.84, "lower_mark_eV": -4.2, "upper_mark_eV": -0.7}, "Ba 5p": {"electrons_per_atom": 5.9, "centre_eV": -10.59, "lower_mark_eV": -10.8, "upper_mark_eV": -9.3}, "Ga 4s": {"electrons_per_atom": 0.4, "centre_eV": -6.86, "lower_mark_eV": -6.9, "upper_mark_eV": -5.8}, "Ga 4p": {"electrons_per_atom": 0.5, "centre_eV": -4.88, "lower_mark_eV": -5.5, "upper_mark_eV": -3.0}, "F 2p": {"electrons_per_atom": 5.7, "centre_eV": -3.5, "lower_mark_eV": -5.3, "upper_mark_eV": -1.9}}, "shares_within_0.3_eV_of_the_valence_band_top_percent": {"Ag 4d": 67, "F 2p": 29, "the rest": 3}, "shares_within_0.3_eV_of_the_conduction_band_bottom_percent": {"Ag 4d": 64, "F 2p": 33, "the rest": 2}, "shares_of_the_highest_filled_state_percent": {"Ag 4d": 65, "F 2p": 32, "the rest": 3}, "shares_of_the_lowest_empty_state_percent": {"Ag 4d": 64, "F 2p": 32, "the rest": 3}}, "structure": {"cell": {"a": 4.735, "b": 5.32, "c": 7.274, "alpha": 99.31, "beta": 94.76, "gamma": 90.19}, "sites": [["Ag", "2i", 0.4461, 0.4751, 0.7384], ["Ba", "1a", 0, 0, 0], ["Ga", "1b", 0, 0, 0.5], ["F", "2i", 0.1003, 0.7563, 0.292], ["F", "2i", 0.1949, 0.8284, 0.6783], ["F", "2i", 0.3125, 0.2162, 0.4824], ["F", "2i", 0.4765, 0.2619, -0.0019]], "relaxed_in": "r²SCAN", "starting_structure": "a calculated one from the Alexandria database"}, "ground_state": {"method": "r²SCAN", "program": "our DFT code", "energy_above_hull_meV_per_atom": 77, "magnetic_order": "antiferromagnetic", "kind_of_order_is_decided_in_this_method": false}, "notes_on_the_results": {"notes": ["The highest energy at which Ba 5p holds most of the states is −10.37 eV, and the next band begins 3.40 eV above that.", "The remaining notes are on the crystal's structure and ground state.", "Started from a learned potential's guess instead, DFT relaxes the crystal into another form, with space group P-1 and 13.76 Å³ per atom, which is 10 meV per atom lower, and which the energy above the hull doesn't count.", "The magnetic order is undecided, since the lowest states are too close to rank with confidence.", "The gap depends on the order: in r²SCAN and on the same k-points, another state, with a net moment of 1.0 μB per formula unit, has a gap that is 0.13 eV narrower.", "Without a U, the gap in r²SCAN of a compound with moments on an open d shell can be several times too narrow."]}, "run_times": {"this_property": ["Our DFT code, r²SCAN single point with density of states, 2 runs (24 atoms, 96 k-points, 504-point k-mesh for the density of states, spin-polarised): 2.7 to 3.4 min each on 16 vCPUs (AMD EPYC).", "Of these, the runs added for the analysis of the shells (methods run: r²SCAN) used 43 vCPU-minutes.", "Of these, the runs added for the analysis of the band edges (methods run: r²SCAN) used 55 vCPU-minutes.", "A calculation may also rest on runs that weren't added for it."]}}